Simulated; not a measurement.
{"formula": "C7H3KN2O6", "space_group": "C2/c", "property": "dielectric response", "method": {"name": "r²SCAN perturbation theory for the field, and r²SCAN+rVV10 finite displacements for the vibrations, at 0 K", "program": "dft"}, "notes": ["Harmonic stretches of bonds to H lie several per cent above the real ones.", "Any group that turns in the real crystal, and would add to the static permittivity, is held here in one orientation.", "The indices and the reflectance, at normal incidence, hold well below the gap and above the vibrations, and the polarisability is by Clausius and Mossotti's relation. A single permittivity is a mean over directions, and the single index and the reflectance follow from the mean electronic permittivity. The principal indices are listed lowest first, and the birefringence is their spread.", "Tensors have x along a and y in the plane of a and b, and a Born tensor is that of the atom at its site's listed position, with a row for each direction of the field. An element's sites are numbered in the structure's order.", "The listed frequencies are harmonic, at Γ and transverse, with each degenerate set given once. Stability away from Γ wasn't calculated.", "The remaining notes are on the crystal's structure and ground state.", "The gap in r²SCAN+rVV10 is typically 20 to 30% too narrow, by our tests."], "caution": "Some of these results are doubtful; see the notes after them.", "values": {"static_permittivity": 4.17, "electronic_permittivity": 2.76, "ionic_permittivity": 1.41, "refractive_index": 1.66, "principal_refractive_indices": [1.429, 1.739, 1.794], "birefringence": 0.365, "reflectance_below_the_gap": 0.062, "electronic_polarisability_Å3_per_formula_unit": 19.1, "static_permittivity_tensor": [[4.08, 0, 0.18], [0, 4.02, 0], [0.18, 0, 4.41]], "electronic_permittivity_tensor": [[2.21, 0, -0.41], [0, 3.02, 0], [-0.41, 0, 3.05]], "born_charges_e": [{"site": "K", "mean": 1.33, "tensor": [[1.12, 0, -0.19], [0, 1.49, 0], [-0.11, 0, 1.36]]}, {"site": "C1", "mean": 0.15, "tensor": [[0.12, 0, -0.09], [0, -0.14, 0], [-0.12, 0, 0.48]]}, {"site": "C2", "mean": -0.35, "tensor": [[-0.13, 0, 0.17], [0, -0.36, 0], [0.27, 0, -0.55]]}, {"site": "C3", "mean": 1.55, "tensor": [[1.02, 0, -0.94], [0, 2.16, 0], [-0.75, 0, 1.47]]}, {"site": "C4", "mean": 0.08, "tensor": [[0.04, -0.1, 0], [-0.06, 0.12, 0.02], [-0.06, 0.28, 0.09]]}, {"site": "C5", "mean": -0.31, "tensor": [[-0.03, 0.09, 0.21], [0.06, -0.33, -0.18], [0.22, -0.06, -0.55]]}, {"site": "O1", "mean": -1.3, "tensor": [[-1.08, -0.36, 0.52], [-0.24, -1.5, 0.34], [0.41, 0.5, -1.31]]}, {"site": "O2", "mean": -0.93, "tensor": [[-0.41, 0.13, 0.16], [0.13, -1.58, -0.27], [0.15, -0.22, -0.8]]}, {"site": "O3", "mean": -1.0, "tensor": [[-0.6, -0.07, 0.42], [-0.1, -0.82, 0.34], [0.48, 0.18, -1.57]]}, {"site": "N", "mean": 1.75, "tensor": [[0.73, -0.16, -0.74], [-0.19, 2.14, 0.19], [-0.79, 0.31, 2.39]]}, {"site": "H1", "mean": 0.28, "tensor": [[0.22, 0, -0.01], [0, 0.39, 0], [-0.05, 0, 0.21]]}, {"site": "H2", "mean": 0.22, "tensor": [[0.19, 0, -0.03], [0.03, 0.21, 0], [-0.02, -0.01, 0.26]]}], "infrared_active_frequencies_cm-1": [23, 85, 95, 109, 110, 130, 134, 139, 151, 158, 179, 203, 216, 238, 322, 346, 372, 382, 464, 475, 534, 536, 615, 658, 726, 732, 742, 783, 802, 831, 931, 934, 947, 959, 982, 1018, 1080, 1097, 1199, 1232, 1337, 1361, 1386, 1399, 1434, 1461, 1531, 1544, 1600, 1633, 1639, 3211, 3211, 3219], "permittivity_that_each_adds": [0.31, 0.01, 0.0, 0.04, 0.03, 0.41, 0.06, 0.04, 0.01, 0.1, 0.02, 0.12, 0.01, 0.0, 0.0, 0.01, 0.01, 0.0, 0.0, 0.0, 0.01, 0.01, 0.0, 0.0, 0.01, 0.02, 0.01, 0.0, 0.0, 0.0, 0.0, 0.0, 0.0, 0.0, 0.0, 0.0, 0.01, 0.01, 0.0, 0.0, 0.05, 0.02, 0.01, 0.0, 0.0, 0.0, 0.01, 0.02, 0.0, 0.0, 0.02, 0.0, 0.0, 0.0], "other_optical_frequencies_cm-1": [24, 49, 66, 69, 84, 103, 121, 130, 139, 145, 154, 163, 169, 181, 196, 219, 224, 323, 347, 374, 382, 465, 477, 534, 537, 615, 660, 725, 735, 745, 783, 800, 835, 930, 935, 948, 959, 982, 1015, 1084, 1098, 1199, 1234, 1340, 1360, 1399, 1402, 1437, 1463, 1540, 1566, 1602, 1641, 1650, 3211, 3212, 3218], "highest_polar_longitudinal_frequency_cm-1": 3220}, "structure": {"cell": {"a": 9.814, "b": 17.765, "c": 7.04, "beta": 135.28}, "sites": [["K", "4e", 0, 0.0441, 0.25], ["C", "4e", 0, 0.6258, 0.25], ["C", "4e", 0, 0.7844, 0.25], ["C", "4e", 0, 0.8698, 0.25], ["C", "8f", 0.0584, 0.2549, 0.969], ["C", "8f", 0.061, 0.333, 0.9666], ["O", "8f", 0.0264, 0.0984, 0.9332], ["O", "8f", 0.1292, 0.4427, 0.1962], ["O", "8f", 0.2082, 0.3371, 0.4066], ["N", "8f", 0.137, 0.3739, 0.2058], ["H", "4e", 0, 0.5649, 0.25], ["H", "8f", 0.1038, 0.2246, 0.1397]], "relaxed_in": "r²SCAN+rVV10", "starting_structure": "a measured one from the Crystallography Open Database"}, "ground_state": {"method": "r²SCAN+rVV10", "program": "dft", "energy_above_hull_meV_per_atom": 507, "magnetic_order": "none"}, "notes_on_the_results": {"notes": ["Of the 1.41 that the ions add to the mean permittivity, 0.41 comes from the vibration at 130 cm⁻¹ (kinetic energy 49% O, 28% K and 22% C), 0.31 from that at 23 cm⁻¹ (69% O, 11% N and 10% K) and 0.12 from that at 203 cm⁻¹ (41% O, 32% K and 23% C). The polar vibrations' mean frequency, weighted by what each adds and taken over inverse squares, is 48 cm⁻¹.", "The lowest optical vibration's kinetic energy is 69% O, 11% N and 10% K, and the highest one's 92% H.", "The lowest vibration at Γ, at 23 cm⁻¹, is too near zero to tell whether the crystal would distort.", "The structure's symmetry forbids piezoelectricity.", "The remaining notes are on the crystal's structure and ground state.", "Its volume ends 7% smaller than in the measured structure from which it began."], "on_the_method": {"known_error": "In our tests against measurements, in r²SCAN, electronic permittivities of main-group and closed-shell compounds were typically 4% too high (65 crystals), and static ones under 20 were 4% off (85, mostly measured at room temperature), but no tested crystal was molecular or hydrogen-bonded."}}, "run_times": {"this_property": ["r²SCAN+rVV10 finite-difference Γ-point phonons with their ground state (38 atoms, 32 k-points): 14 min on 16 vCPUs (Intel Xeon).", "r²SCAN DFPT permittivity and Born charges with their ground state (38 atoms, 32 k-points, further k-points of its own for the field's response): 44 s on 16 vCPUs (AMD EPYC).", "Together these used 4.0 vCPU-hours."]}}